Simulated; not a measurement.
{"formula": "Sr3Ga3SbSi2O14", "space_group": "P321", "property": "point defect", "of": {"defect": "interstitial H"}, "method": {"name": "HSE06 supercell at one k-point, with the atoms held where r²SCAN left them after a search in PBEsol, and corrected for its size", "program": "VASP 6.6.1, with our DFT code for the band gap and the permittivities, and pydefect 0.10.1 for the correction"}, "notes": ["Charges from +1 to −1 were calculated, in a supercell of 69 atoms whose images lie 9.7 Å apart. There, at one mean-value k-point, away from Γ, VASP relaxed eleven defect structures with PBEsol, and then, with r²SCAN, the best at each charge that the defect held. A relaxation stops, often at its first step in the second functional, once it is predicted to gain under 4 meV more in the first or 8 meV in the second, and that gain is counted. One that runs out of steps may have up to 50 meV left. The size correction (after Kumagai and Oba) uses a static permittivity of 10.7 to 16.2 by axis.", "VASP then ran HSE06 on three of the defect's structures and on the perfect cell, with the atoms held. Those are the states that were stable in r²SCAN or might become so, and the hybrid hasn't tested any other charge. The valence-band top is the perfect cell's highest level, moved by r²SCAN's step from its k-point to the true top, and the gap of 5.5 eV is HSE06's by our DFT code. These values leave out spin–orbit coupling, which hardly changes the ground state's gap.", "Only its likeliest places were calculated, so a lower one may have been missed. Only the nearest neighbours are listed, so longer bonds may be left out.", "The remaining notes are on the crystal's structure and ground state.", "The gap in r²SCAN is typically 20 to 30% too narrow, by our tests."], "caution": "Some of these results are doubtful; see the notes after them.", "structure": {"cell": {"a": 8.286, "c": 5.091}, "sites": [["Sr", "3e", 0.4324, 0, 0], ["Ga", "3f", 0.7493, 0, 0.5], ["Sb", "1a", 0, 0, 0], ["Si", "2d", "1/3", "2/3", 0.4674], ["O", "2d", "1/3", "2/3", 0.7812], ["O", "6g", 0.094, 0.2223, 0.7711], ["O", "6g", 0.1681, 0.6952, 0.3348]], "relaxed_in": "r²SCAN", "starting_structure": "a calculated one from the Materials Cloud three-dimensional crystals database, as copied in the data set Massive Atomic Diversity"}, "values": {"host_band_gap_eV": 5.51, "stable_charges": null, "transition_levels": [{"charges": "+1/-1", "above_valence_band_eV": null, "below_conduction_band_eV": null}]}, "ground_state": {"method": "r²SCAN", "program": "our DFT code", "energy_above_hull_meV_per_atom": 0, "magnetic_order": "none"}, "notes_on_the_results": {"notes": ["As the Fermi level rises through the gap, the defect's charge seems to go from +1 to −1. (+1/−1) isn't settled: at a charge of 0, the study in r²SCAN, with self-interaction taken out, traps its electron, and the hybrid binds it less than that study does, and by under 0.6 eV if at all, on a structure from that study. Whatever that state's energy, the charges +1 and −1 cross 4.60 eV above the valence-band top and 0.92 eV below the conduction-band bottom, so the donor level is at least that deep. The charge of −1 may not be stable at all, since the state at a charge of 0 may lie lower.", "Counting from the valence-band top, the study from r²SCAN's energies, in the same gap, has (+1/0) at 4.42 eV; (0/−1) at 4.52 eV. That study's energy at a charge of 0 isn't plain r²SCAN's, whose self-interaction tends to spread a carrier. The trapped electron's energy is taken from its orbital, as calculated in the same structure without that carrier. Not all of that study's levels are settled.", "At a charge of +1, it has 1 O at 1.03 Å. At a charge of −1, it has 1 Ga at 1.72 Å and 2 Sr at 2.50 Å.", "With self-interaction taken out, the study in r²SCAN traps an electron 1.09 eV from the conduction-band bottom, at a charge of 0. Methods can differ by half an eV or more on such a carrier, even on one structure.", "These further numbers aren't settled. A state at a charge of 0 isn't counted, since a carrier is bound less than in r²SCAN with its self-interaction taken out. If it is counted, then by HSE06's own states, at +1, 0 and −1, the metastable (+1/0) lies 0.36 eV below the conduction-band bottom.", "HSE06 often makes so wide a gap too narrow, by a few tenths of an eV or, in the widest, by over 2 eV, so levels may lie further from one edge or both than is given, and one just inside the true gap may be missed."], "on_the_method": {"known_error": "This sort of defect wasn't checked systematically, but donors' levels deeper than 0.1 eV were 0.3 eV from measured ones on average, and anion vacancies' 0.5 eV."}}, "run_times": {"this_property": ["Our DFT code, r²SCAN single point (23 atoms, 36 k-points): 17 s on 4 vCPUs (AMD EPYC).", "Our DFT code, HSE06 single point with band energies (23 atoms, 36 k-points, bands at 2 k-points): 90 s on 16 vCPUs (AMD EPYC).", "Our DFT code, r²SCAN single point with band energies (23 atoms, 72 k-points, bands at 4 k-points): 17 s on 4 vCPUs (AMD EPYC).", "Our DFT code, r²SCAN DFPT Γ-point phonons, permittivity and Born charges with their ground state (23 atoms, 36 k-points, further k-points of its own for the field's response): 61 s on 16 vCPUs (AMD EPYC).", "pydefect, finite-size charge corrections, 18 runs: 2 to 3 s each on 4 vCPUs, summing to 38 s.", "Its runs, timed or not, include those on the perfect crystal, and the semilocal search for the defect's structures."]}}